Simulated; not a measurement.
{"formula": "NbCo2", "space_group": "P6_3/mmc", "property": "magnetic moments under pressure", "method": {"name": "r²SCAN, from cells of slightly less and more volume with the shape and atoms relaxed, at 0 K", "program": "dft", "known_error": "In our tests of r²SCAN on three strongly magnetic metals, the net moment's fall with pressure was within 12% of the measured one in two of them, but three times too small in YFe₂, and in 29 crystals whose d ln m/d ln V was 1 or more, another meta-GGA found no magnetic order in half, and typically differed by a factor of two in the rest."}, "notes": ["The remaining notes are on the crystal's structure and ground state.", "r²SCAN puts the magnetic metals Cr, Fe and Co too low in energy beside many of their compounds, so one that has been made can seem unstable, most of all where that element is among its competing phases.", "r²SCAN can give a metal moments that are too large, or that the real one lacks, and can choose the wrong order."], "caution": "Some of these results are doubtful; see the notes after them.", "structure": {"cell": {"a": 4.792, "c": 7.901}, "sites": [["Nb", "4f", "1/3", "2/3", 0.0598], ["Co", "2a", 0, 0, 0], ["Co", "6h", 0.8309, 0.6618, 0.25]], "relaxed_in": "r²SCAN", "starting_structure": "a calculated one from the Materials Project"}, "values": {"log_moment_slope_with_log_volume": 1.51, "hydrostatic_bulk_modulus_GPa": 193}, "ground_state": {"method": "r²SCAN", "program": "dft", "energy_above_hull_meV_per_atom": 17, "magnetic_order": "ferromagnetic"}, "notes_on_the_results": {"notes": ["With 2% less and more volume (steps of 0.02 in ln V), and the shape and atoms relaxed, in the same magnetic order, the pressure changes by +3.97 and −3.76 GPa, which is a bulk modulus of 193 GPa. Each 1% of volume changes a by 0.31% and c by 0.39%.", "The integral of the spin density's size, which is 1.46 μB per atom, changes by −3.34% when squeezed and by +2.69% when stretched, so d ln m/d ln V is 1.51. The net moment changes by −0.124 and +0.096 μB per formula unit.", "Its elastic constants didn't settle whether the structure is mechanically stable, and these results are for it with its symmetry kept."]}, "run_times": {"this_property": ["r²SCAN relaxation in a fixed cell, 7 runs (12 atoms, 847 k-points, spin-polarised): from 48 s to 99 s (both of those: 3 steps) on 16 vCPUs, summing to 8.2 min."]}}